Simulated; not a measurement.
{"title": "On α-AlF₃(01-12) at its fivefold site, Hacac hands one acac to one Al atom, and leaves with one of the surface's halogen atoms", "sort": "barrier of a ligand exchange", "process": "A model of a step in thermal atomic layer etching. Materials and reagents are varied systematically, so this pair needn't be a known or workable etch.", "equation": "F* + Hacac → acac* + HF", "notation": "A star marks what is bound to the surface. Each gas is the one written molecule, though some would condense or form dimers, as those of Al and Ga do strongly. acac is acetylacetonate.", "surface": "α-AlF₃(01-12) at its fivefold site. The reacting atom is one of the top Al atoms, chosen for its low coordination. It starts with 5 F as neighbours, of which no F is terminal. Only paths that hand the ligand to that atom were searched.", "series": [{"series": "On fluorides and fluorinated surfaces, Hacac hands one acac to a metal atom, and leaves with one of the surface's halogen atoms", "what_changes": "the surface", "here": "α-AlF₃(01-12) at its fivefold site"}, {"series": "On surfaces of AlF₃, Hacac hands one acac to a metal atom, and leaves with one of the surface's halogen atoms", "what_changes": "the face or the site", "here": "α-AlF₃(01-12) at its fivefold site"}, {"series": "On the fivefold site of the (01-12) face of a trifluoride of corner-sharing octahedra, Hacac hands one acac to a metal atom, and leaves with one of the surface's halogen atoms", "what_changes": "the compound", "here": "AlF₃"}, {"series": "On α-AlF₃(01-12) at its fivefold site, a reagent hands one acac to one Al atom, and leaves with one of the surface's halogen atoms", "what_changes": "the reagent", "here": "Hacac"}, {"series": "On α-AlF₃(01-12) at its fivefold site, HL hands one L to one Al atom, and leaves with one of the surface's halogen atoms", "what_changes": "the ligand L", "here": "acac"}], "method": {"slab": "The slab was cut from the crystal, at r²SCAN+rVV10's lattice, as a stoichiometric and nonpolar one whose ending the learned potential PET-MAD chose. Both its sides were relaxed in r²SCAN+rVV10 before its lowest atoms were held. For this record DFT relaxed all but the 56 held atoms of the slab's 192 (Al₄₈F₁₄₄), in a periodic cell of 13.87 by 13.87 Å at 88° (1.92 nm²) that is 27.5 Å high.", "dft": "Plane-wave PAW DFT, with a cutoff of 570 eV (around which the plane waves fade out), the Γ point alone, Gaussian smearing of 0.02 eV and a dipole correction. Each gas is one molecule in a box, at the same cutoff. Structures were converged on r²SCAN+rVV10's own forces, to 0.03 eV/Å unless a doubt says otherwise, by our optimiser, in which a learned potential only chooses the next point. Each energy is then a single point with a search for lower electronic states, magnetic ones included. The values in HSE06-D3(BJ), rev-vdW-DF2, RPBE and ωB97M-V are such single points on r²SCAN+rVV10's structures, and not those methods' own minima or saddles. RPBE has no dispersion term, so can put a state that dispersion binds, as it does a large adsorbed molecule, far too high.", "search": "Paths were searched with the potential PET-MAD (PET-MAD-S 1.6, learned from r²SCAN without spin), with D3(BJ) added. From 32 choices of reacting atoms it relaxed 240 poses with the bonds half made, tried to climb from 48 of them to saddles, and drove the bonds from 30 other starts, and found 21 paths, repeats included. The choices were of these sorts: H goes to a terminal F that isn't bonded to that Al atom; H goes to a bridging F of the same Al atom; H goes to a bridging F that isn't bonded to that Al atom. 2 of the lowest paths were then tried in the DFT run that was kept. A path, or another reaction altogether, may exist. Where a path's products lie above its saddle, it was ranked mostly by their energy in the potential.", "warnings": "The optimiser's points go through the program's interface for dynamics, which can warn of a trajectory's energy whenever the search jumps to an unrelated structure. A real change of electronic state at a given structure shows against its single point, and is then listed as a doubt."}, "known_errors": ["This sort missed our check against the temperatures at which chlorosilanes begin to exchange Cl for F on fluoride powders, which tests only an order. Over 14 cases, the path's highest point over the free reagent in r²SCAN+rVV10 put 16 of 22 like pairs (73%) in the measured order, where the mark was 75% and chance gives 50%. No other reagent or sort of surface was tested. Si(CH₃)₄, which doesn't react, lay above SiCl₄ on 5 of the 5 fluorides that have both values, where the mark was 5 of 6. No single step's measured barrier was found.", "A search with twice the effort and another seed led DFT to a highest saddle or a product over 0.1 eV lower in 8 of 28 repeated cases (by up to 1.19 eV), and to another sort of outcome in 3. On bare oxides alone, it found a lower one in 4 of 7. A finer k-mesh changed 14 cases' energies by 0.003 eV on average (0.4% of their mean size), and by at most 0.01.", "Molecules and crystals passed our check of the changes between like cases, against measured or tabulated enthalpies, which include the vibrations that these energies lack. r²SCAN+rVV10's mean errors, with their shares of the enthalpies' mean size, were 0.17 eV (5%) for 19 sublimations of halides, 0.10 eV (9%) for 13 gaseous dimers and adducts, 0.31 eV (33%) for 9 gas reactions that each exchange two to four F for Cl (half of it from InF₃ alone) and 0.33 eV (35%) for 4 reactions that form gaseous acetylacetonates. In the first two groups its values mostly lie above the enthalpies. On r²SCAN+rVV10's structures the four shares were 4, 8, 50 and 52% in HSE06-D3(BJ); 11, 10, 39 and 46% in rev-vdW-DF2; 43, 42, 41 and 53% in RPBE; 4, 5, 35 and 24% in ωB97M-V.", "Energies are electronic ones, extrapolated to no smearing, with no zero-point, thermal or entropy terms and no spin–orbit coupling. They hold for this slab and coverage, and the slab's size wasn't varied for this case.", "No deeper bound state was searched for in this case."], "reacting_bonds": {"where_the_product's_search_began": "H goes to a terminal F that isn't bonded to that Al atom", "bonds_to_form": ["O194–Al16", "H193–F178"], "bonds_to_break": ["H193–O200"]}, "outcome": "No path for this step was found, so the barrier is unknown. The search ended thus: “The path has a hump, at which no saddle was found.” The product is the lowest that a separate search with the potential found, relaxed by DFT.", "values": [{"quantity": "barrier", "definition": "No path was found.", "eV": null}, {"quantity": "adsorption energy", "definition": "The energy of the adsorbed complex less that of the reactants apart. It's negative where the gas binds, before it reacts. Only places near the reacting sites were searched.", "eV": {"r²SCAN+rVV10": -2.41, "HSE06-D3(BJ)": -2.22, "rev-vdW-DF2": -2.08, "RPBE": -0.99, "ωB97M-V": -2.38}, "agreement": "The slab's 4 methods with dispersion agree on the sign, and span 0.33 eV, or 14% of r²SCAN+rVV10's value. RPBE, without dispersion, has the same sign as r²SCAN+rVV10."}, {"quantity": "reaction energy", "definition": "The energy of the products apart less that of the reactants apart. It's negative where the step releases energy.", "eV": {"r²SCAN+rVV10": -1.24, "HSE06-D3(BJ)": -1.21, "rev-vdW-DF2": -1.03, "RPBE": -0.22, "ωB97M-V": -1.32}, "agreement": "The slab's 4 methods with dispersion agree on the sign, and span 0.29 eV, or 23% of r²SCAN+rVV10's value. RPBE, without dispersion, has the same sign as r²SCAN+rVV10."}], "states": {"about": "All of these are r²SCAN+rVV10's, unless a key names another method. An atom's number is its place in the cell, and a bonded neighbour is any atom within about 1.3 times the sum of the covalent radii, which at a saddle can be a mere contact. Energies count from the surface before the step, with any arriving gas far away. Stiff vibrations are the harmonic ones above 1300 cm⁻¹, of the atoms around the reacting bonds alone. A slab's gap and edges are those of the whole thin slab at its k-points, surface states and underside included, so they aren't the material's own. Where a molecule has no bound empty level, its LUMO is a state of its box. The dipole is the whole cell's, and is positive where its positive end is on top.", "in_order": [{"state": "the surface before the step", "is": "a minimum", "bonded_neighbours_Å": {"Al16": "F102 1.73, F103 1.75, F101 1.76, F100 1.76, F104 1.76", "F178": "Al18 1.66"}, "bader_charges_e": {"Al16": 2.66, "F178": -0.87}, "gap_eV": {"r²SCAN+rVV10": 6.76, "HSE06-D3(BJ)": 8.19}, "band_edges_from_the_vacuum_eV": {"r²SCAN+rVV10": {"highest_filled": -10.18, "lowest_empty": -3.42}, "HSE06-D3(BJ)": {"highest_filled": -11.36, "lowest_empty": -3.17}}, "dipole_e_Å": 0.0}, {"state": "the arriving gas", "is": "a molecule of C₅H₈O₂", "lengths_Å": {"H193–O200": 1.03}, "stiff_vibrations_per_cm": [1336, 1555, 1634, 2609], "bonded_neighbours_Å": {"H193": "O200 1.03", "O194": "C195 1.25", "O200": "H193 1.03, C198 1.31"}, "bader_charges_e": {"H193": 0.64, "O194": -1.2, "O200": -1.2}, "homo_lumo_gap_eV": {"r²SCAN+rVV10": 4.08, "HSE06-D3(BJ)": 4.96}}, {"state": "the adsorbed complex", "is": "a minimum off the path, the lowest that was found with the gas whole, which may lie at another site", "energy_eV": -2.41, "lengths_Å": {"H193–O200": 0.99, "O194–Al31": 1.81, "H193–F180": 1.72}, "stiff_vibrations_per_cm": [1391, 1476, 1540, 3371], "bonded_neighbours_Å": {"Al31": "F143 1.79, F141 1.80, F140 1.81, F144 1.82, F142 1.85, O194 1.81", "F180": "Al36 1.69", "H193": "O200 0.99", "O194": "C195 1.28, Al31 1.81", "O200": "H193 0.99, C198 1.31"}, "bader_charges_e": {"Al31": 2.66, "F180": -0.86, "H193": 0.66, "O194": -1.36, "O200": -1.19, "sum over the atoms from the gas": 0.04}, "gap_eV": {"r²SCAN+rVV10": 3.72, "HSE06-D3(BJ)": 4.58}, "dipole_e_Å": 1.29, "other_bonds_since_the_reactants": "Al31–O194 formed"}, {"state": "the surface after the step", "is": "a minimum", "lengths_Å": {"O194–Al16": 1.78}, "stiff_vibrations_per_cm": [1430, 1619], "bonded_neighbours_Å": {"Al16": "O194 1.78, F103 1.79, F101 1.80, F100 1.81, F104 1.83, F102 1.85", "O194": "C195 1.26, Al16 1.78", "O200": "C198 1.30, Al18 1.76"}, "bader_charges_e": {"Al16": 2.66, "O194": -1.38, "O200": -1.39}, "gap_eV": {"r²SCAN+rVV10": 3.82, "HSE06-D3(BJ)": 4.67}, "band_edges_from_the_vacuum_eV": {"r²SCAN+rVV10": {"highest_filled": -6.96, "lowest_empty": -3.13}, "HSE06-D3(BJ)": {"highest_filled": -7.46, "lowest_empty": -2.79}}, "dipole_e_Å": 1.17, "other_bonds_since_the_reactants": "Al18–O200 formed"}, {"state": "the leaving gas", "is": "a molecule of HF", "lengths_Å": {"H193–F178": 0.92}, "stiff_vibrations_per_cm": [4093], "bonded_neighbours_Å": {"F178": "H193 0.92", "H193": "F178 0.92"}, "bader_charges_e": {"F178": -0.72, "H193": 0.72}, "homo_lumo_gap_eV": {"r²SCAN+rVV10": 9.74, "HSE06-D3(BJ)": 10.74}}]}, "structures": {"about": "Positions in Å of the reacting groups and the atoms that hold them, with the vacuum along +z. The minima and saddles are r²SCAN+rVV10's. The slab is periodic in its plane, so two bonded atoms may be printed a cell apart.", "the surface before the step": "Al16 10.92 3.88 14.53; Al18 10.82 0.39 14.92; F100 12.66 4.09 14.42; F101 10.80 5.52 15.13; F102 10.51 4.20 12.88; F103 9.29 3.55 15.10; F104 11.20 2.14 14.41; F178 10.53 0.82 16.49", "the surface after the step": "Al16 10.99 3.81 14.76; Al18 10.85 0.40 14.86; F100 12.73 4.10 14.35; F101 10.75 5.57 15.03; F102 10.60 4.13 12.98; F103 9.24 3.51 15.01; F104 11.21 2.05 14.28; O194 11.33 3.46 16.46; C195 11.63 3.30 17.68; C196 11.97 4.50 18.49; C197 11.68 2.02 18.27; C198 11.24 0.85 17.68; C199 11.42 -0.47 18.36; O200 10.62 0.83 16.55; H201 13.05 4.52 18.64; H202 11.49 4.45 19.47; H203 11.69 5.41 17.97; H204 12.07 1.96 19.28; H205 11.85 -0.38 19.35; H206 12.09 -1.10 17.75; H207 10.46 -0.99 18.41"}, "run_times": ["search for a molecule's low forms with the learned potential OrbMol-v2, 2 runs (2 to 15 atoms): 16 to 105 s each on 8 vCPUs (AMD EPYC).", "search for the step's paths with the learned potential PET-MAD and D3(BJ), 2 runs (207 atoms): 5,977 to 10,334 s each on 16 vCPUs (AMD EPYC).", "r²SCAN+rVV10 relaxation, with the learned potential PET-MAD choosing the steps, 12 runs (192 to 207 atoms): 77 to 312 s each on 16 vCPUs (AMD EPYC, Intel Xeon).", "r²SCAN+rVV10 single point, with a search for lower electronic states, 12 runs (192 to 207 atoms): 75 to 292 s each on 16 vCPUs (AMD EPYC, AMD EPYC 9755, Intel Xeon, Intel Xeon 6975P-C).", "r²SCAN+rVV10 relaxation of a molecule in the DFT code, with the learned potential PET-MAD choosing the steps, 3 runs (2 to 15 atoms): 15 to 66 s each on 8 vCPUs (AMD EPYC, Intel Xeon).", "r²SCAN+rVV10 single point of a molecule in the DFT code, with a search for lower electronic states, 5 runs (2 to 15 atoms): 14 to 71 s each on 8 vCPUs (AMD EPYC, Intel Xeon).", "r²SCAN+rVV10 search for saddles and their ends in the DFT code, with the learned potential PET-MAD choosing the steps, 2 runs (207 atoms): 10,725 to 32,774 s each on 16 vCPUs (AMD EPYC, Intel Xeon).", "search for the lowest product with the learned potential PET-MAD and D3(BJ) (207 atoms): 861 s on 16 vCPUs (AMD EPYC).", "rev-vdW-DF2 single point of a molecule in the DFT code, with a search for lower electronic states, 4 runs (2 to 15 atoms): 14 to 31 s each on 8 vCPUs (AMD EPYC).", "RPBE single point of a molecule in the DFT code, with a search for lower electronic states, 4 runs (2 to 15 atoms): 8 to 18 s each on 8 vCPUs (AMD EPYC).", "HSE06-D3(BJ) single point of a molecule in the DFT code, with a search for lower electronic states, 3 runs (2 to 15 atoms): 13 to 35 s each on 8 vCPUs (AMD EPYC).", "ωB97M-V single point of a molecule in the DFT code, with a search for lower electronic states, 3 runs (2 to 15 atoms): 36 to 111 s each on 8 vCPUs (AMD EPYC).", "rev-vdW-DF2 single point, with a search for lower electronic states, 6 runs (192 to 207 atoms): 48 to 144 s each on 16 vCPUs (AMD EPYC, AMD EPYC 9755).", "RPBE single point, with a search for lower electronic states, 6 runs (192 to 207 atoms): 39 to 354 s each on 16 vCPUs (AMD EPYC, AMD EPYC 9755, Intel Xeon).", "HSE06-D3(BJ) single point, with a search for lower electronic states, 4 runs (192 to 207 atoms): 21 to 33 s each on one H100.", "ωB97M-V single point, with a search for lower electronic states, 3 runs (192 to 205 atoms): 36 to 52 s each on one H200.", "ωB97M-V single point, with a search for lower electronic states, 3 runs (205 to 207 atoms): 53 to 66 s each on one H100.", "r²SCAN+rVV10 force constants by finite differences in the DFT code, 4 runs (192 to 207 atoms): 507 to 4,760 s each on 16 vCPUs (AMD EPYC, Intel Xeon, Intel Xeon 6975P-C).", "r²SCAN+rVV10 force constants by finite differences in the DFT code, 2 runs (2 to 15 atoms): 41 to 205 s each on 8 vCPUs (AMD EPYC).", "HSE06-D3(BJ) single point, with a search for lower electronic states, 2 runs (192 to 205 atoms): 16 to 21 s each on one H200.", "search for low forms with the learned potential PET-MAD and D3(BJ) (205 atoms): 2,586 s on 16 vCPUs (AMD EPYC).", "r²SCAN+rVV10 relaxation of a molecule in the DFT code, with the learned potential OrbMol-v2 choosing the steps, 2 runs (2 to 15 atoms): 12 to 28 s each on 16 vCPUs (AMD EPYC).", "HSE06-D3(BJ) single point of a molecule in the DFT code, with a search for lower electronic states (15 atoms): 13 s on one H200.", "ωB97M-V single point of a molecule in the DFT code, with a search for lower electronic states (15 atoms): 21 s on one H200."]}